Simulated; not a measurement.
{"formula": "NaNbO3", "space_group": "Pbcm", "property": "relaxed structure and ground state", "method": {"name": "PBEsol", "program": "dft", "in_general": "The crystal is relaxed with density functional theory in a plane-wave PAW code, using PBEsol, a GGA functional, with spin. DFT starts from a learned potential's guess (PET-MAD or PET-OMat) where that lies near the starting structure, and from the starting structure too where the guess goes far. A few collinear magnetic orders are tried wherever a moment survives, and the relaxation keeps the starting symmetry unless such an order lowers it. All this is at 0 K, for perfectly ordered crystals, without zero-point energy, spin–orbit coupling, a Hubbard U or long-range dispersion forces."}, "structure": {"cell": {"a": 5.497, "b": 5.564, "c": 15.473}, "sites": [["Na", "4c", 0.2567, 0.25, 0], ["Na", "4d", 0.2586, 0.2074, 0.25], ["Nb", "8e", 0.2447, 0.7266, 0.1252], ["O", "4c", 0.6855, 0.25, 0], ["O", "4d", 0.1845, 0.7724, 0.25], ["O", "8e", 0.0394, 0.0419, 0.1087], ["O", "8e", 0.4615, 0.0322, 0.6419]], "relaxed_in": "PBEsol", "starting_structure": "a measured one from the Crystallography Open Database", "before_relaxation": {"space_group": "Pbcm", "cell": {"a": 5.501, "b": 5.562, "c": 15.537}, "sites": [["Na", "4c", 0.229, 0.25, 0], ["Na", "4d", 0.229, 0.217, 0.25], ["Nb", "8e", 0.2531, 0.7344, 0.1251], ["O", "4c", 0.678, 0.25, 0], ["O", "4d", 0.213, 0.778, 0.25], ["O", "8e", 0.035, 0.022, 0.113], ["O", "8e", 0.477, 0.051, 0.651]]}}, "values": {"volume_Å3_per_atom": 11.83, "density_g_per_cm3": 4.6, "formation_energy_eV_per_atom": -2.557, "band_gap_eV": 2.35, "least_direct_gap_eV": 2.35, "magnetic_order": "none"}, "measured": ["Measured at an unlisted temperature: a = 5.501 Å, b = 5.562 Å and c = 15.537 Å (Mishchuk et al., Inorganic Materials, 2004; COD 9014348). The relaxed volume is 0.5% smaller. In the measured cell, the relaxed fractional coordinates put every atom within 0.20 Å of its measured place."], "notes_on_the_results": {"notes": ["Relaxed NaNbO₃: space group Pbcm, 40 atoms in the primitive cell, 11.83 Å³ per atom, 4.60 g/cm³", "Neighbours: Na1 has 9 O (3 at 2.36 to 2.37 and 6 at 2.75 to 2.85 Å) [3 more O at 3.11 to 3.14 Å]. Na2 has 10 O (8 at 2.45 to 2.66 and 2 at 3.08 to 3.17 Å) [2 more O at 3.31 Å]. Nb has 6 O at 1.89 to 2.12 Å [NbO₆ octahedron, uneven bonds, angles 84 to 97°]. O1 and O3 have 2 Nb at 1.89 to 2.10 Å (152 to 158° apart) and 3 Na (1 at 2.36 to 2.37 and 2 at 2.66 to 2.85 Å). O2 has 2 Nb at 1.98 Å (156° apart) and 4 Na (2 at 2.45 to 2.46 and 2 at 3.08 to 3.17 Å). O4 has 2 Nb at 1.89 and 2.12 Å (162° apart) and 3 Na (1 at 2.48, 1 at 2.63 and 1 at 2.75 Å). The shortest Na–Nb distance is 3.28 Å, Na–Na 3.84 Å and Nb–Nb 3.86 Å.", "DFT ends in this structure both from the starting structure and from a learned potential's guess.", "Formation energy: −2.557 eV per atom, from bcc Na (space group Im-3m), bcc Nb (space group Im-3m) and O₂ molecules.", "Magnetism: no moments survive from a start with parallel spins.", "Band gap (PBEsol): 2.35 eV, direct, at Γ. The valence bands are as high at the zone-boundary point k = (0.5, 0.5, 0), to within 0.01 eV. Here k is in the reciprocal axes of the conventional cell."]}, "run_times": {"this_calculation": ["The learned potential PET-MAD, first guess at the structure, which DFT may not use (40 atoms): 10 s on 4 vCPUs (AMD EPYC).", "PBEsol single point, 2 runs (40 atoms, 18 k-points, spin-polarised): 16 s each on 4 vCPUs (AMD EPYC).", "PBEsol single point (40 atoms, 100 k-points): 11 s on 16 vCPUs (AMD EPYC).", "PBEsol relaxation (40 atoms, 18 k-points, 6 steps): 11 s on 16 vCPUs (Intel Xeon).", "PBEsol relaxation (40 atoms, 12 k-points, 8 steps): 26 s on 4 vCPUs (AMD EPYC).", "PBEsol single point with band energies, 2 runs (40 atoms, 18 k-points): 42 s (bands at 37 k-points) and 44 s (bands at 48 k-points) on 16 vCPUs (Intel Xeon).", "PBEsol single point with band energies (40 atoms, 18 k-points, bands at 10 k-points): 20 s on 4 vCPUs (AMD EPYC).", "Together these used 35 vCPU-minutes."]}}